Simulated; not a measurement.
{"formula": "Mn2Fe(PO4)3", "space_group": "C2/c", "property": "lattice thermal conductivity", "of": {"temperature_K": 600}, "method": {"name": "the phonons' Boltzmann equation with three-phonon, four-phonon and isotope scattering but none by spins, and wave-like tunnelling between branches, on forces from r²SCAN+U", "program": "The DFT code, phono3py 4.13 and FourPhonon 1.3, with our own scripts for the force constants", "known_error": "In our tests near 300 K, some in PBEsol, crystals that were too anharmonic for this method or had imaginary modes came out at 0.3 to 4 times the measured value."}, "notes": ["The crystal is taken as perfectly ordered, and any mixing of its elements on one kind of site, as in a solid solution, would usually lower the conductivity, and greatly if their masses differ widely.", "The forces are those of the ferrimagnetic state that was calculated, at 0 K. Heat that the spins carry is left out, and so is their scattering of phonons. That scattering would lower the lattice's part, above all where the spins are disordered. In our test at 300 K, MnF₂, MnO and MnTe, and NiO and Fe₂O₃ with a U, came out at 0.7 to 1.4 times their measured conductivities, but Cr₂O₃ at 3.4 times.", "An element's sites are numbered in the order in which the structure lists them.", "Wavevectors q are in the reciprocal axes of the conventional cell.", "The remaining notes are on the crystal's structure and ground state.", "In our tests on oxides, the gap in r²SCAN with a U missed measured ones by 0.5 eV on average, and was about as often too wide as too narrow.", "r²SCAN+U can choose the wrong magnetic order, or give one to a crystal that really has none.", "With a U, an order of the d orbitals can distort a crystal far more than it really does."], "caution": "Some of these results are doubtful; see the notes after them.", "values": {"conductivity_W_per_m_K": null}, "structure": {"cell": {"a": 14.088, "b": 8.511, "c": 8.644, "beta": 124.43}, "sites": [["Mn", "8f", 0.1054, 0.2452, 0.1446], ["Fe", "4c", 0.25, 0.25, 0], ["P", "4e", 0, 0.5367, 0.25], ["P", "8f", 0.1509, 0.1001, 0.5502], ["O", "8f", 0.0365, 0.145, 0.5158], ["O", "8f", 0.0468, 0.4357, 0.1632], ["O", "8f", 0.1001, 0.3543, 0.8938], ["O", "8f", 0.1658, 0.1481, 0.3992], ["O", "8f", 0.1707, 0.0835, 0.0675], ["O", "8f", 0.24, 0.1677, 0.7512]], "relaxed_in": "r²SCAN+U (U = 1.7 eV on Mn and 2.5 eV on Fe)", "starting_structure": "a calculated one from the Alexandria database"}, "ground_state": {"method": "r²SCAN+U", "program": "dft", "energy_above_hull_meV_per_atom": 76, "magnetic_order": "ferrimagnetic", "kind_of_order_is_decided_in_this_method": false}, "notes_on_the_results": {"notes": ["Those differ slightly, which adds to the error of any difference between the runs, and can by itself fail a check.", "The conductivity isn't settled, since at 600 K the calculated widths of its phonons are on average 11.5% of their frequencies, and we trust this perturbation theory only up to 8%. Without four-phonon scattering, whose calculated rates are unsure once they are so high, the mean width would be 6.6%. The fitted force constants give no imaginary phonon.", "The solution itself came to 1.42 W/(m K), as a mean over directions. That and the figures below may be far off, and count as no values. In our tests, crystals that were too anharmonic mostly came out at 0.4 to 0.9 times their measured conductivities, but CuI at 4 times. The force constants were fitted to the forces in 70 randomly displaced supercells, with Born charges found by perturbation theory with PBEsol+U, on the crystal as relaxed in that, with a U of 3.5 eV on Fe and 3.9 eV on Mn.", "By direction, the solution came to 1.45 W/(m K) along a, 1.52 along b and 1.11 along c, and its principal values are 1.11, 1.52 and 1.62. The lowest lies 1° from c.", "The heat capacity is 3.03 MJ/(m³ K). In displacements as large as classical thermal motion's, the cubic forces are 19% of the harmonic ones. The strongest bonds set that figure, which says little of a loosely held atom. Over all the modes, most of which carry little heat, the phonons' widths are on average 11.5% of their frequencies, and would be 6.6% without four-phonon scattering. Four-phonon collisions make 32% of the scattering of those that carry the heat.", "Half of the heat is carried by phonons below 102 cm⁻¹, and nine tenths below 534, in a spectrum that reaches 1255 and whose widest gap runs from 671 to 847. Half is carried by free paths of over 0.69 nm, in modes that hold 1.8% of the heat capacity. Half is carried by phonons that are faster than 2.2 km/s, and half by those that live longer than 0.33 ps. These medians follow whichever modes still carry the heat, so more scattering can raise them.", "By frequency, in steps of 100 cm⁻¹ from zero, the shares of the heat are 49, 19, 10, 7, 3, 3, 1, 0, 2 and 3%, with 4% above 1000. By branch, counted from the lowest at each wavevector, the first 6 carry 14, 28, 4, 1, 1 and 1%, and the other 102 together 52%.", "These are the 8 modes with the largest shares of the heat on this mesh of 150 wavevectors, each with its number of equivalent wavevectors, its frequency, speed and lifetime, and their joint share: branch 2 at q = (1/3, 0, 0), ×2, 38 cm⁻¹, 3.9 km/s, 4.8 ps, 4.7%; branch 1 at q = (1/3, 0, 0), ×2, 37 cm⁻¹, 3.7 km/s, 5.3 ps, 4.7%; branch 2 at q = (1/3, 1/5, −1/5), ×4, 47 cm⁻¹, 3.7 km/s, 2.6 ps, 3.7%; branch 2 at q = (0, 1/5, 0), ×2, 30 cm⁻¹, 3.8 km/s, 4.4 ps, 3.6%; branch 2 at q = (0, 0, 1/5), ×2, 38 cm⁻¹, 3.9 km/s, 3.4 ps, 3.4%; branch 2 at q = (1/3, 1/5, 0), ×4, 47 cm⁻¹, 3.4 km/s, 2.6 ps, 3.2%; branch 2 at q = (1/3, 0, −1/5), ×2, 34 cm⁻¹, 3.8 km/s, 3.1 ps, 2.8%; branch 2 at q = (0, 1/5, 1/5), ×4, 45 cm⁻¹, 3.1 km/s, 2.1 ps, 2.1%. The modes nearest Γ also stand for the longer waves that the mesh misses, so their shares, and those of the lowest frequencies, depend on the mesh. The four-phonon rates are sampled at random, so the lifetime and share of a mode that is scattered mostly that way can be far off.", "It would be 22% higher without four-phonon scattering, the same with one isotope of each element, and the same by relaxation times, which treat every collision as resisting the flow. Tunnelling between modes gives 73% of it, or 1.0 W/(m K), which is left out of the shares of the heat above. Our own correction for the longest sound waves, which phono3py's mesh samples poorly, gives 4% of the conductivity. In grains of 100 nm, whose walls scatter every phonon, it is 1.40 W/(m K), or 99% as much. That includes 1.0 W/(m K) of tunnelling, which was calculated again with the walls' scattering added to the modes' widths. Of the heat in those grains, tunnelling aside, half is carried below 118 cm⁻¹ and nine tenths below 544, and the lowest three branches carry 42%. With tunnelling, the conductivity within such a grain is 1.42 W/(m K) along a, 1.51 along b and 1.10 along c. Tunnelling isn't calculated again for the mean values without four-phonon scattering and with one isotope of each element, but is held at 1.0 W/(m K).", "By the fitted force constants, the lowest optical mode at Γ is 69 cm⁻¹, with 91% of its kinetic energy on O (52% on O2); and the lowest mode of the waves that double the cell, at q = (1/2, 1/2, 0), is 47 cm⁻¹, with 75% of its kinetic energy on O (41% on O2 and 14% on O1) and 13% on Mn. A mode can be low because its atoms are heavy, so these shares needn't show which atom is held most loosely.", "At 600 K its phonons are strongly damped. Heat then also shifts their frequencies, which is left out, and can change the value by a third or more.", "A separate calculation of its harmonic spectrum, by frozen waves, found no imaginary mode at its own wavevectors.", "The remaining notes are on the crystal's structure and ground state.", "The crystal's relaxation began in space group R-3c with 36 atoms in the primitive cell, and didn't keep that symmetry.", "Another structure of this formula, one from the Materials Project in space group Pm, lies 63 meV per atom below the crystal.", "The magnetic order is undecided, since the lowest states are too close to rank with confidence.", "The gap depends on the order: in r²SCAN+U and on the same k-points, another state, with opposed spins and no net moment, has a gap that is 0.19 eV wider."]}, "run_times": {"this_property": ["Drawing of randomly displaced supercells: 5 s on 4 vCPUs (Intel Xeon).", "r²SCAN+U single point, 70 runs (spin-polarised): from 18 s (108 atoms, 4 k-points) to 13 min (144 atoms, 2×2×2 k-mesh) on 16 vCPUs, summing to 2.8 h.", "r²SCAN+U single point, 3 runs (4 k-points, spin-polarised): from 5.8 min (144 atoms) to 29 min (180 atoms) on 16 vCPUs, summing to 53 min.", "r²SCAN+U single point (180 atoms, 4 k-points, spin-polarised): 1.9 h on 32 vCPUs (Intel Xeon).", "r²SCAN+U single point, with its SCF unconverged (180 atoms, 4 k-points, spin-polarised): 53 min on 16 vCPUs (Intel Xeon).", "PBEsol+U single point, 2 runs (36 atoms, 24 k-points, spin-polarised): 71 to 78 s each on 4 vCPUs (Intel Xeon).", "PBEsol+U single point (36 atoms, 128 k-points, spin-polarised): 73 s on 16 vCPUs (Intel Xeon).", "PBEsol+U search for the lowest filling of the orbitals (36 atoms, 9 k-points, spin-polarised, light settings): 71 s on 4 vCPUs (Intel Xeon).", "PBEsol+U relaxation, 2 runs (36 atoms, spin-polarised): 52 s (48 k-points, 12 steps) and 2.2 min (105 k-points, 2 steps) on 16 vCPUs.", "PBEsol+U single point with band energies, 2 runs (36 atoms, 105 k-points, spin-polarised): 63 s (bands at 5 k-points) and 80 s (bands at 105 k-points) on 16 vCPUs.", "PBEsol+U DFPT permittivity and Born charges with their ground state (36 atoms, 60 k-points, further k-points of its own for the field's response, spin-polarised): 6.1 min on 16 vCPUs (Intel Xeon).", "phono3py and FourPhonon, phonon Boltzmann transport with three-phonon scattering and randomly sampled four-phonon processes, after a fit of force constants to given forces (36 atoms, 150 three-phonon q-points): 12 min on 16 vCPUs (AMD EPYC).", "Together these used 141 vCPU-hours."]}}